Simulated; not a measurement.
{"formula": "CaIn4", "space_group": "C2/m", "property": "Bader charges", "method": {"name": "r²SCAN, with Bader's analysis of the density", "program": "our DFT code", "known_error": "In our tests on over 100 crystals, our DFT code's and VASP's mean charges of an element differed by 0.01 e in the median, and by about 0.3 e at most, in perchlorates, where our DFT code's match a calculation with all the electrons."}, "notes": ["Sites are numbered by element in the order of the structure's list, and are given only where an element's atoms differ by 0.05 e or more.", "A Bader charge is not an oxidation state: in a salt it's usually smaller, and in an alloy it also counts how the atoms share the space.", "Our own script averages the atoms' charges, and gives any maximum of the density on a bond between two like atoms of a non-metal or metalloid to those atoms.", "Electrons between the atoms, as in an electride, count as an atom's unless the density has a maximum there."], "caution": "The crystal's structure or ground state is in some doubt; see the notes after the results.", "structure": {"cell": {"a": 12.829, "b": 4.753, "c": 9.672, "beta": 110.8}, "sites": [["Ca", "4i", 0.1331, 0, 0.1921], ["In", "4i", 0.1835, 0, 0.8603], ["In", "4i", 0.1886, 0, 0.5571], ["In", "4i", 0.4285, 0, 0.0877], ["In", "4i", 0.4401, 0, 0.5972]], "relaxed_in": "r²SCAN", "starting_structure": "a calculated one, made by putting other elements into a structure from the Materials Project or the Crystallography Open Database and relaxing it with the learned potential PET-OMat"}, "values": {"mean_charges_e": {"Ca": 1.38, "In": -0.34}, "charges_of_unlike_sites_e": {"In1": -0.29, "In2": -0.3, "In3": -0.57, "In4": -0.21}, "mean_basin_volumes_Å3": {"Ca": 16.1, "In": 30.4}}, "ground_state": {"method": "r²SCAN", "program": "our DFT code", "energy_above_hull_meV_per_atom": 15, "magnetic_order": "none"}, "notes_on_the_results": {"notes": ["The remaining notes are on the crystal's structure and ground state.", "Learned potentials relaxed some other structures of this formula and put them higher, and DFT didn't calculate them, so one may still be lower."]}, "run_times": {"this_property": ["Our DFT code, r²SCAN single point with Bader charges (10 atoms, 384 k-points): 17 s on 16 vCPUs (AMD EPYC)."]}}